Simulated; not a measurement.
{"formula": "AgAsSe2", "space_group": "R-3m", "property": "relaxed structure and ground state", "method": {"name": "r²SCAN+rVV10", "program": "dft", "in_general": "The crystal is relaxed with density functional theory in a plane-wave PAW code, using r²SCAN+rVV10, with spin. That is r²SCAN, a meta-GGA functional, with the nonlocal rVV10 term for dispersion forces. DFT starts from a learned potential's guess (PET-MAD or PET-OMat) where that lies near the starting structure, and from the starting structure too where the guess goes far. A few collinear magnetic orders are tried wherever a moment survives, and the relaxation keeps the starting symmetry unless such an order lowers it. All this is at 0 K, for perfectly ordered crystals, without zero-point energy, spin–orbit coupling or a Hubbard U."}, "structure": {"cell": {"a": 3.877, "c": 19.455}, "sites": [["Ag", "3a", 0, 0, 0], ["As", "3b", 0, 0, 0.5], ["Se", "6c", 0, 0, 0.246]], "relaxed_in": "r²SCAN+rVV10", "starting_structure": "a measured one from the Crystallography Open Database", "before_relaxation": {"space_group": "R-3m", "cell": {"a": 3.915, "c": 20.376}, "sites": [["Ag", "3a", 0, 0, 0], ["As", "3b", 0, 0, 0.5], ["Se", "6c", 0, 0, 0.24]]}}, "values": {"volume_Å3_per_atom": 21.1, "density_g_per_cm3": 6.7, "formation_energy_eV_per_atom": -0.099, "cohesive_energy_eV_per_atom": 3.01, "band_gap_eV": 0.05, "least_direct_gap_eV": 0.94, "magnetic_order": "none"}, "measured": ["Measured at an unlisted temperature: a = 3.915 Å and c = 20.376 Å (Izvestiya Vysshikh Uchebnykh Zavedenii, Khimiya i Khimicheskaya Tekhnologiya 28, 7, 1985; COD 1509200). The relaxed volume is 6.4% smaller. In the measured cell, the relaxed fractional coordinates put every atom within 0.13 Å of its measured place."], "notes_on_the_results": {"notes": ["Relaxed AgAsSe₂: space group R-3m, 4 atoms in the primitive cell, 21.10 Å³ per atom, 6.70 g/cm³", "Neighbours: Ag has 6 Se at 2.81 Å [AgSe₆ octahedron]. As has 6 Se at 2.72 Å [AsSe₆ octahedron]. Se has 3 As at 2.72 Å and 3 Ag at 2.81 Å. The shortest Ag–Ag distance is 3.88 Å.", "Formation energy: −0.099 eV per atom, from fcc Ag (space group Fm-3m), grey As (space group R-3m) and trigonal Se (space group P3_121).", "Magnetism: no moments survive from a start with parallel spins.", "Band gap (r²SCAN+rVV10): 0.05 eV, indirect, from a point near k = (0.21, 0.21, 0) to a point near k = (0.24, 0.24, 1.5). The least direct gap is 0.94 eV, at a point near k = (0, 0.18, 0.18). Here k is in the reciprocal axes of the conventional cell."]}, "run_times": {"this_calculation": ["r²SCAN+rVV10 single point, 5 runs (4 atoms): from 3 s (196 k-points, light settings) to 10 s (108 k-points, spin-polarised) on 4 vCPUs, summing to 29 s.", "r²SCAN+rVV10 relaxation (4 atoms, 256 k-points, 5 steps): 28 s on 4 vCPUs (Intel Xeon).", "r²SCAN+rVV10 single point with band energies, 5 runs (4 atoms, 256 k-points): from 6 s (bands at 81 k-points) to 10 s (bands at 156 k-points) on 4 vCPUs (Intel Xeon), summing to 37 s.", "Together these used 6.3 vCPU-minutes."]}}